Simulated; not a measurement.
{"reaction": "[Sr(C₄H₄O₆)(H₂O)₆] ⇌ [Sr(C₄H₄O₆)(OH)(H₂O)₅]⁻ + H⁺", "what": "Loss of a proton from Sr(II) with 1 × L-tartrate, at a net charge of 0", "ligand": {"name": "L-tartrate", "as_a_neutral_molecule": "C₄H₆O₆", "SMILES_without_its_movable_protons,_and_with_its_donors_numbered": "[O-:2]C(=[O:3])[C@H]([O-:1])[C@@H]([O-:6])C([O-:4])=[O:5]"}, "about": "An equilibrium in water at 25 °C and infinite dilution, of the sort that decides what wet etches, cleans and polishes dissolve and keep in solution. A complex here has one central atom, and is given in its lowest form found, with whatever number of bound waters that has. Ions and ligands are crossed to fill series, so many of these species would really precipitate, polymerise or react further, or form too slowly to be seen, and none of that is considered.", "series": ["Loss of a proton from M(II) with 1 × L-tartrate, at a net charge of 0", "Loss of a proton from Sr(II) with 1 × L, at a net charge of 0", "Loss of a proton from Sr(II) with n × L-tartrate, at a net charge of +2 − 2n", "Loss of a proton from Sr(II) with 1 × L-tartrate, at a net charge of q"], "method": {"solvent": "There are two models of the water, both inside a continuum. The fuller one gives each solute 12 explicit outer waters, beyond any that are bound to its centre. The other has no outer waters. The continuum has no hydrogen bonds, and hydrates small or highly charged ions too weakly, so without outer waters a reaction that neutralises charge is often too favourable by many powers of ten.", "structures": "The learned potential OrbMol-v2, with a cheap continuum and corrections from DFT, searched the number of bound waters, the donors, the protons' places, the shape and the conformation. The lowest forms were then relaxed in B3LYP-D4 by PySCF, in C-PCM water with SMD's radii, with def2-SVP on H to F, def2-TZVP on heavier atoms (less the main groups' f functions), and diffuse functions on N, chalcogens and halogens. They were ranked by their free energy in ωB97M-V, the main method, less 8 kJ/mol for each bound water, which is our estimate of its gain from outer waters. The lowest was given outer waters, as were any close second and any likely form with one or two more bound waters, which may last only among outer ones. The lowest of those was then taken, by that method and the potential's vibrations, or by DFT's own where those were in doubt. It's used in every method. The model with no outer waters uses the form from which that cluster was begun, which needn't be its own lowest. Except under its clusters, a species is described below as it is with no outer waters.", "outer_waters": "The learned potential searched about 250 arrangements of the outer waters on that form, and B3LYP-D4 relaxed the whole of the likeliest cluster in which the solute keeps its protons and ligands. Its vibrations are from one-sided differences of DFT's forces, less the potential's estimate of their anharmonic error. A solute X has the chemical potential of X(H₂O)₁₂, less that of (H₂O)₁₂ at a twelfth of the liquid's concentration. One minimum so stands for the liquid's many arrangements. Bound waters may come off as it relaxes, which leaves more than 12 outer ones, and those further ones are subtracted at water's own chemical potential. The solute's conformation isn't searched again among the waters, so it may keep an inner hydrogen bond that they would really open. A free ligand, or an ion with only water's ligands, usually has the mean of two or three independent searches. Any CCSD(T) value with outer waters is ωB97M-V's, plus what CCSD(T) changes in the reaction without them, in which each proton is for this counted as H₃O⁺ less H₂O. There is none if a species has another form among the waters.", "free_energies": "All methods share the terms for nuclear motion: a rigid rotor with B3LYP-D4's unscaled harmonic vibrations, from differences of its forces, with Grimme's free-rotor entropy for modes under about 100 cm⁻¹. Small imaginary wavenumbers, which waters' nearly free turns often give, count as real. The terms include the spin's multiplicity and the symmetry number, which for a complex and its clusters is that of its donors on the nearest ideal polyhedron, halved if it's chiral and its ligand isn't. A linear complex has the whole molecule's, if that is larger. Other forms, conformers and orbital degeneracy aren't counted. Solutes are at 1 mol/L, and water is the pure liquid.", "energies": "Final energies are single points by PySCF, in the def2-TZVPD basis with density fitting, in SMD's continuum of water at 25 °C, with SMD18's radii for Br and I and at least 2 Å for each metal. Elements past Kr have def2's scalar-relativistic core potentials, and there is no other relativity, no spin–orbit coupling and no counterpoise correction. The second continuum is C-PCM, with 1.2 times the van der Waals radii (1.32 Å for H, and at least 2.4 Å for metals) and no surface tensions. The values in a vacuum are on the same structures. There most ions with two or more negative charges don't bind their last electrons, which only the basis holds in.", "water": "With outer waters, a water molecule's chemical potential is the step from (H₂O)₁₂ to (H₂O)₁₃, by the means of about 16 searches of each. Without them, it's that of one molecule in the continuum, at 55.34 mol/L.", "protons": "With outer waters, the proton's chemical potential is calculated, as the step from (H₂O)₁₂ to H⁺(H₂O)₁₂. Without them it isn't calculated: its hydration free energy is −1112.5 kJ/mol, which Tissandier and colleagues derived from measurements (as given by Kelly, Cramer and Truhlar, J. Phys. Chem. B 111, 408).", "properties": "Charges, spins and Wiberg's bond orders are of ωB97M-V's orbitals in SMD, in intrinsic atomic orbitals that are built on the free atoms' Hartree–Fock orbitals. The frontier levels are that calculation's too, where the lowest empty one is often a diffuse state, and the dipole is about the centre of mass.", "tests": "Of 464 species that were searched again with twice the starts, 13 came out over 14 kJ/mol lower with outer waters, which is 2.5 powers of ten in a constant, and 13 as much higher. The largest fall was 25 kJ/mol. Of 925 searches of outer waters on ions that had several, 1 ended over 25 kJ/mol above their middle one, or the lower of two. Such a stray is left out, but wouldn't be noticed in a complex with a ligand, which nearly always has only one. In 189 reactions with no outer waters, ωB97M-V/def2-QZVPPD was 2.9 kJ/mol from the main method on average (4.2% of their free energies' mean size). In 189 reactions with no outer waters, ωB97M-V by Psi4 was 0.9 kJ/mol from the main method on average (1.3% of their free energies' mean size).", "runs": "The runs below include those on rival forms, whose warnings needn't apply to the forms that are used."}, "results": [{"model": "with 12 outer waters", "equation": "[Sr(C₄H₄O₆)(H₂O)₆] ⇌ [Sr(C₄H₄O₆)(OH)(H₂O)₅]⁻ + H⁺", "known_error": "Against 183 pKa values of complexes and oxoacids that were measured, or follow from measured constants, ωB97M-V's values with 12 outer waters were 1.6 powers of ten off on average (26% of their mean size), with a mean error of −0.3. The other methods' average misses were: PBE0-D3(BJ) 2.2, r²SCAN-D4 2.6, CCSD(T) 2.1 (on 81). Between like-charged cases that differ only in the ion or the ligand, the 1548 changes were off by 55% of their measured mean size, and 90% of the 1221 of a power of ten or more had the right sign. Within one oxidation state, the 563 changes were off by 80% of their measured mean size, and 85% of the 362 of a power of ten or more had the right sign. The check of ωB97M-V, whose marks were 2 powers of ten, 50% and 85%, was missed. For the 50 with this case's charges, the mean error was −1.0, with a standard deviation of 2.2. For the 4 with this ion, the mean error was +0.3. For the 9 with this ligand, the mean error was −1.7, with a standard deviation of 3.1.", "scatter": "Independent searches of one solute's outer waters scatter by about 6 kJ/mol, which here is a standard deviation of about 1.4 in the value.", "pKa": {"ωB97M-V": 12.2, "PBE0-D3(BJ)": 11.7, "r²SCAN-D4": 10.1}, "agreement": "The 3 methods agree in sign, and span 2.1, or 17% of ωB97M-V's value. They share the structures and the model of the water, whose errors aren't in that spread."}, {"model": "with no outer waters", "equation": "[Sr(C₄H₄O₆)(H₂O)₆] ⇌ [Sr(C₄H₄O₆)(OH)(H₂O)₅]⁻ + H⁺", "known_error": "Against 184 pKa values of complexes and oxoacids that were measured, or follow from measured constants, ωB97M-V's values with no outer waters were 3.7 powers of ten off on average (61% of their mean size), with a mean error of −1.6. The other methods' average misses were: PBE0-D3(BJ) 3.7, r²SCAN-D4 3.6, LC-ωPBE-D3(BJ) 3.8, CCSD(T) 4.3 (on 98). Between like-charged cases that differ only in the ion or the ligand, the 1583 changes were off by 91% of their measured mean size, and 87% of the 1256 of a power of ten or more had the right sign. Within one oxidation state, the 564 changes were off by 118% of their measured mean size, and 85% of the 363 of a power of ten or more had the right sign. The check of ωB97M-V, whose marks were 2 powers of ten, 50% and 85%, was missed. For the 51 with this case's charges, the mean error was −1.4, with a standard deviation of 3.9. For the 4 with this ion, the mean error was −0.3. For the 9 with this ligand, the mean error was −3.4, with a standard deviation of 1.5.", "pKa": {"ωB97M-V": 17.5, "PBE0-D3(BJ)": 18.2, "r²SCAN-D4": 17.9, "LC-ωPBE-D3(BJ)": 19.1}, "agreement": "The 4 methods agree in sign, and span 1.6, or 9% of ωB97M-V's value. They share the structures and the model of the water, whose errors aren't in that spread.", "in_another_continuum": {"ωB97M-V in C-PCM": 18.3}}], "free_energy's_parts_kJ_per_mol": {"ωB97M-V energy in a vacuum": 1468.6, "ωB97M-V SMD solvation": -200.2, "the protons' cited hydration": -1112.5, "B3LYP-D4 nuclear motion, with spin and symmetry": -56.1, "total with no outer waters": 99.7, "ωB97M-V change to the model with outer waters": -29.8, "total with 12 outer waters": 69.9}, "species": [{"species": "[Sr(C₄H₄O₆)(H₂O)₆]", "spin": "singlet", "coordination_number": 8, "shape": "dodecahedral", "bonds_to_the_centre": [{"donor": "carboxyl O of C₄H₄O₆", "B3LYP-D4_lengths_Å": [2.59, 2.593], "ωB97M-V_bond_orders": [0.06, 0.06]}, {"donor": "H₂O", "B3LYP-D4_lengths_Å": [2.613, 2.614, 2.633, 2.642, 2.643, 2.652], "ωB97M-V_bond_orders": [0.05, 0.05, 0.05, 0.05, 0.05, 0.04]}], "ωB97M-V_charges_e": {"Sr": 1.77, "C₄H₄O₆": -1.77, "H₂O, on average": -0.0}, "the_ligands'_movable_protons_are_on": {"alcohol O": 2}, "most_positive_proton": {"on": "O", "ωB97M-V_charge_e": 0.423, "B3LYP-D4_bond_length_Å": 0.97}, "ωB97M-V_levels_eV": {"highest filled": -9.529, "lowest empty": 0.415}, "ωB97M-V_dipole_D": 26.89, "ωB97M-V_SMD_solvation_energy_kJ_per_mol": -281.8, "B3LYP-D4_zero_point_energy_kJ_per_mol": 611.1, "symmetry_number": 2, "searched": {"relaxations by the learned potential": 792, "constitutions ranked by DFT": 90, "forms that DFT began to relax": 18}, "other_forms": [{"form": "[Sr(C₄H₄O₆)(H₂O)₅]", "spin": "singlet", "shape": "dodecahedral", "donors": {"alcohol OH of C₄H₄O₆": 2, "carboxyl O of C₄H₄O₆": 1, "H₂O": 5}, "the_ligands'_movable_protons_are_on": {"alcohol O, bound to the centre": 2}, "free_energy_above_it_with_no_outer_waters_kJ_per_mol": {"ωB97M-V": -6.2, "PBE0-D3(BJ)": -7.3, "r²SCAN-D4": -1.1, "LC-ωPBE-D3(BJ)": -13.2}}, {"form": "[Sr(C₄H₄O₆)(H₂O)₇]", "spin": "singlet", "shape": "capped square antiprismatic", "donors": {"carboxyl O of C₄H₄O₆": 2, "H₂O": 7}, "the_ligands'_movable_protons_are_on": {"alcohol O": 2}, "free_energy_above_it_with_no_outer_waters_kJ_per_mol": {"ωB97M-V": 11.3, "PBE0-D3(BJ)": 13.4, "r²SCAN-D4": 9.2, "LC-ωPBE-D3(BJ)": 16.3}}], "B3LYP-D4_harmonic_wavenumbers_cm⁻¹": "29 35 49 54 57 64 66 75 81 85 86 104 111 113 120 124 126 135 142 161 164 174 186 189 193 200 205 208 213 221 232 235 238 250 261 266 273 288 334 336 341 350 362 381 397 407 470 510 524 563 694 706 743 773 783 806 936 950 1045 1085 1088 1210 1220 1252 1335 1369 1374 1444 1462 1570 1573 1576 1581 1589 1593 1605 1620 3087 3098 3342 3368 3685 3687 3770 3771 3772 3773 3820 3824 3849 3849 3850 3853", "B3LYP-D4_atoms_Å": "Sr 0.000 0.000 0.000; O 1.521 0.795 1.943; C 1.797 0.101 2.959; O 2.485 -0.956 2.961; C 1.208 0.541 4.308; O 2.023 0.105 5.382; C -0.243 0.008 4.502; O -0.817 0.594 5.658; C -1.114 0.270 3.264; O -1.038 -0.549 2.309; O -1.816 1.317 3.278; H 1.166 1.640 4.337; H -0.179 -1.078 4.666; O 0.904 -1.155 -2.199; O -1.210 0.950 -2.161; O -1.863 -1.787 -0.414; O -1.618 1.974 0.648; O 1.577 1.883 -0.892; O 1.506 -2.065 0.669; H -1.873 -2.340 -1.210; H 1.678 -1.738 -2.175; H 2.158 -2.419 0.048; H -2.036 1.437 -2.014; H -1.808 1.868 1.614; H 2.418 2.069 -0.448; H 2.432 -0.730 5.090; H -1.307 1.378 5.349; H 1.737 2.065 -1.830; H -2.134 -2.377 0.306; H 2.021 -1.781 1.465; H 1.003 -0.645 -3.018; H -1.358 2.899 0.529; H -1.377 0.409 -2.947", "forms_compared_with_outer_waters": {"about": "Each is from its own search, and as DFT left it. Their free energies are by ωB97M-V and B3LYP-D4's vibrations, since the learned potential's were in doubt here.", "forms": [{"form": "[Sr(C₄H₄O₆)(H₂O)₆]", "spin": "singlet", "shape": "square antiprismatic", "donors": {"carboxyl O of C₄H₄O₆": 2, "H₂O": 6}, "the_ligands'_movable_protons_are_on": {"alcohol O": 2}, "free_energy_kJ_per_mol": 0}, {"form": "[Sr(C₄H₄O₆)(H₂O)₆]", "spin": "singlet", "shape": "dodecahedral", "donors": {"carboxyl O of C₄H₄O₆": 2, "H₂O": 6}, "the_ligands'_movable_protons_are_on": {"alcohol O": 2}, "free_energy_kJ_per_mol": 8}, {"form": "[Sr(C₄H₄O₆)(H₂O)₅]", "spin": "singlet", "shape": "square antiprismatic", "donors": {"alcohol OH of C₄H₄O₆": 2, "carboxyl O of C₄H₄O₆": 1, "H₂O": 5}, "the_ligands'_movable_protons_are_on": {"alcohol O, bound to the centre": 2}, "free_energy_kJ_per_mol": 9}]}, "its_clusters_with_outer_waters": [{"hydrogen_bonds_given_to_the_outer_waters": 9, "hydrogen_bonds_taken_from_them": 7, "ωB97M-V_charge_on_them_e": 0.12, "B3LYP-D4_bonds_to_the_centre_Å": {"carboxyl O of C₄H₄O₆": [2.563, 2.665], "H₂O": [2.644, 2.645, 2.655, 2.673, 2.696, 2.698]}, "ωB97M-V_chemical_potential_less_that_with_no_outer_waters_kJ_per_mol": 10.3}], "the_first_cluster's_B3LYP-D4_atoms_Å": "Sr 0.000 0.000 0.000; O 1.950 0.759 1.651; C 2.303 0.063 2.649; O 2.916 -1.032 2.586; C 1.933 0.571 4.050; O 2.892 0.148 5.004; C 0.516 0.096 4.484; O 0.157 0.723 5.703; C -0.528 0.381 3.394; O -0.622 -0.445 2.446; O -1.185 1.450 3.509; H 1.931 1.671 4.041; H 0.564 -0.990 4.656; O 0.741 -0.900 -2.433; O -1.808 0.607 -1.846; O -1.643 -2.069 -0.127; O -1.504 1.995 0.865; O 1.287 1.985 -1.244; O 1.718 -2.047 0.363; H -1.685 -2.334 -1.078; H 1.686 -1.175 -2.367; H 2.347 -2.039 -0.395; H -2.683 0.690 -1.391; H -1.456 1.986 1.852; H 2.244 1.856 -1.074; H 3.188 -0.737 4.727; H -0.367 1.508 5.458; H 1.188 1.889 -2.221; H -1.211 -2.833 0.328; H 2.263 -1.781 1.145; H 0.741 -0.141 -3.058; H -1.167 2.862 0.537; H -1.930 -0.050 -2.548; O 3.333 -1.449 -1.771; H 3.650 -0.612 -1.364; H 4.107 -1.883 -2.197; O -0.917 3.043 -5.075; H -1.451 3.200 -4.255; H -1.518 2.591 -5.687; O -2.059 3.265 -2.624; H -3.023 3.364 -2.435; H -1.881 2.322 -2.398; O -0.397 4.095 -0.533; H -1.025 3.958 -1.279; H 0.334 3.473 -0.747; O -4.057 -1.325 0.919; H -3.209 -1.669 0.540; H -4.746 -1.919 0.585; O -0.072 -3.968 1.077; H 0.029 -4.794 0.581; H 0.687 -3.399 0.796; O -3.893 1.174 -0.193; H -3.131 1.546 0.314; H -4.082 0.298 0.225; O -4.720 3.232 -1.832; H -5.334 2.928 -2.518; H -4.576 2.449 -1.252; O 0.947 1.430 -3.928; H 1.750 1.474 -4.467; H 0.272 1.983 -4.403; O -1.320 -2.662 -2.792; H -1.941 -2.290 -3.436; H -0.543 -2.050 -2.793; O 3.746 0.952 -0.418; H 3.232 0.831 0.418; H 4.578 1.377 -0.162; O 5.500 -2.672 -2.974; H 5.693 -3.545 -2.596; H 5.355 -2.844 -3.918"}, {"species": "[Sr(C₄H₄O₆)(OH)(H₂O)₅]⁻", "spin": "singlet", "coordination_number": 7, "shape": "distorted pentagonal bipyramidal", "opposite_each_other": ["H₂O and OH"], "bonds_to_the_centre": [{"donor": "carboxyl O of C₄H₄O₆", "B3LYP-D4_lengths_Å": [2.533], "ωB97M-V_bond_orders": [0.07]}, {"donor": "OH", "B3LYP-D4_lengths_Å": [2.455], "ωB97M-V_bond_orders": [0.07]}, {"donor": "H₂O", "B3LYP-D4_lengths_Å": [2.577, 2.599, 2.601, 2.611, 2.772], "ωB97M-V_bond_orders": [0.06, 0.05, 0.05, 0.05, 0.04]}], "ωB97M-V_charges_e": {"Sr": 1.79, "C₄H₄O₆": -1.79, "H₂O, on average": -0.03, "OH": -0.82}, "the_ligands'_movable_protons_are_on": {"alcohol O": 2}, "most_positive_proton": {"on": "O", "ωB97M-V_charge_e": 0.425, "B3LYP-D4_bond_length_Å": 0.97}, "ωB97M-V_levels_eV": {"highest filled": -9.692, "lowest empty": 0.476}, "ωB97M-V_dipole_D": 31.89, "ωB97M-V_SMD_solvation_energy_kJ_per_mol": -482.0, "B3LYP-D4_zero_point_energy_kJ_per_mol": 575.9, "symmetry_number": 1, "searched": {"relaxations by the learned potential": 264, "constitutions ranked by DFT": 32, "forms that DFT began to relax": 9}, "other_forms": [{"form": "[Sr(C₄H₄O₆)(OH)(H₂O)₄]⁻", "spin": "singlet", "shape": "capped octahedral", "donors": {"carboxyl O of C₄H₄O₆": 2, "H₂O": 4, "OH": 1}, "the_ligands'_movable_protons_are_on": {"alcohol O": 2}, "free_energy_above_it_with_no_outer_waters_kJ_per_mol": {"ωB97M-V": 3.7, "PBE0-D3(BJ)": 7.9, "r²SCAN-D4": 7.2, "LC-ωPBE-D3(BJ)": 3.9}}, {"form": "[Sr(C₄H₄O₆)(OH)(H₂O)₃]⁻", "spin": "singlet", "shape": "capped trigonal prismatic", "donors": {"carboxyl O of C₄H₄O₆": 1, "alcohol OH of C₄H₄O₆": 2, "H₂O": 3, "OH": 1}, "the_ligands'_movable_protons_are_on": {"alcohol O, bound to the centre": 2}, "free_energy_above_it_with_no_outer_waters_kJ_per_mol": {"ωB97M-V": -2.9, "PBE0-D3(BJ)": 0.3, "r²SCAN-D4": 3.2, "LC-ωPBE-D3(BJ)": -7.0}}], "B3LYP-D4_harmonic_wavenumbers_cm⁻¹": "51i 13i 23 34 35 41 50 60 61 64 70 77 81 92 105 107 116 123 136 153 157 174 181 191 199 203 218 224 230 232 242 262 281 292 324 326 337 338 354 356 380 484 492 505 523 542 548 613 619 693 711 783 814 854 900 918 989 1045 1082 1123 1197 1225 1307 1325 1355 1371 1418 1453 1572 1575 1575 1591 1606 1609 1615 2781 3056 3066 3276 3356 3550 3635 3768 3769 3819 3821 3831 3832 3846 3847", "B3LYP-D4_atoms_Å": "Sr 0.000 0.000 0.000; O -3.563 -2.169 -5.464; C -2.371 -1.780 -5.489; O -1.694 -1.483 -6.511; C -1.640 -1.620 -4.135; O -0.308 -1.175 -4.362; C -1.635 -2.923 -3.324; O -1.095 -3.997 -4.074; C -0.839 -2.717 -2.023; O -1.248 -1.833 -1.225; O 0.185 -3.434 -1.865; H -2.191 -0.863 -3.552; H -2.678 -3.150 -3.046; O 1.588 -2.061 -0.013; O 0.542 0.550 -2.459; O 2.331 0.863 0.759; O -1.025 -0.260 2.216; O -0.122 2.605 0.124; O -2.656 0.648 0.456; H 0.861 1.381 -2.839; H -1.251 -1.016 2.773; H -2.215 0.306 1.309; H -0.955 3.078 -0.030; H 2.458 1.655 1.305; H -0.251 -1.055 -5.334; H 1.180 -2.683 -0.672; H 3.041 0.257 1.023; H -0.284 -4.263 -3.599; H -2.891 1.571 0.632; H 0.269 -0.017 -3.222; H 0.569 3.193 -0.218; H 2.526 -2.000 -0.245", "forms_compared_with_outer_waters": {"about": "Each is from its own search, and as DFT left it. Their free energies are by ωB97M-V and the learned potential's vibrations, and are unsure by about 10 kJ/mol. ", "forms": [{"form": "[Sr(C₄H₄O₆)(OH)(H₂O)₅]⁻", "spin": "singlet", "shape": "dodecahedral", "donors": {"carboxyl O of C₄H₄O₆": 2, "H₂O": 5, "OH": 1}, "the_ligands'_movable_protons_are_on": {"alcohol O": 2}, "free_energy_kJ_per_mol": 0}, {"form": "[Sr(C₄H₄O₆)(OH)(H₂O)₃]⁻", "spin": "singlet", "shape": "capped trigonal prismatic", "donors": {"carboxyl O of C₄H₄O₆": 1, "alcohol OH of C₄H₄O₆": 2, "H₂O": 3, "OH": 1}, "the_ligands'_movable_protons_are_on": {"alcohol O, bound to the centre": 2}, "free_energy_kJ_per_mol": 2}, {"form": "[Sr(C₄H₄O₆)(OH)(H₂O)₅]⁻", "spin": "singlet", "shape": "capped trigonal prismatic", "donors": {"carboxyl O of C₄H₄O₆": 1, "H₂O": 5, "OH": 1}, "the_ligands'_movable_protons_are_on": {"alcohol O": 2}, "free_energy_kJ_per_mol": 6}]}, "its_clusters_with_outer_waters": [{"its_form_in_this_cluster": {"form": "[Sr(C₄H₄O₆)(OH)(H₂O)₅]⁻", "spin": "singlet", "shape": "dodecahedral", "donors": {"carboxyl O of C₄H₄O₆": 2, "H₂O": 5, "OH": 1}, "the_ligands'_movable_protons_are_on": {"alcohol O": 2}}, "hydrogen_bonds_given_to_the_outer_waters": 8, "hydrogen_bonds_taken_from_them": 11, "ωB97M-V_charge_on_them_e": -0.32, "B3LYP-D4_bonds_to_the_centre_Å": {"carboxyl O of C₄H₄O₆": [2.587, 2.673], "OH": [2.558], "H₂O": [2.631, 2.667, 2.685, 2.695, 2.835]}, "ωB97M-V_chemical_potential_less_that_with_no_outer_waters_kJ_per_mol": -26.6}], "the_first_cluster's_B3LYP-D4_atoms_Å": "Sr 0.000 0.000 0.000; O -2.603 -0.493 0.356; C -3.174 -1.134 1.293; O -3.408 -0.684 2.437; C -3.612 -2.577 1.011; O -4.694 -2.950 1.847; C -2.449 -3.589 1.218; O -2.906 -4.896 0.927; C -1.264 -3.239 0.317; O -0.417 -2.428 0.788; O -1.228 -3.715 -0.847; H -3.950 -2.654 -0.032; H -2.119 -3.517 2.269; O 0.559 1.394 -2.204; O -1.310 2.336 0.192; O -0.476 -1.486 -2.198; O 0.464 0.556 2.454; O 1.946 1.915 0.764; O 2.376 -1.043 -0.437; O -1.929 1.603 2.783; H -4.581 -2.462 2.683; H -3.702 -5.053 1.461; H -0.295 1.779 -2.500; H 1.133 2.159 -2.046; H -0.696 3.098 0.310; H -1.717 2.200 1.081; H -1.346 -1.155 -2.515; H -0.679 -2.378 -1.823; H 0.624 -0.298 2.892; H 1.567 1.473 1.574; H 1.559 2.818 0.738; H 3.107 -0.379 -0.454; H 2.385 -1.466 -1.329; H -2.547 0.838 2.704; H -1.008 1.186 2.755; O 0.781 -2.346 3.280; H 1.676 -2.395 2.876; H 0.194 -2.427 2.495; O 3.168 -2.459 1.808; H 2.891 -1.995 0.981; H 3.907 -1.934 2.149; O -2.108 2.168 -2.428; H -2.024 2.353 -1.462; H -2.518 2.954 -2.818; O -3.067 -0.476 -2.373; H -3.034 -0.568 -1.393; H -2.856 0.472 -2.523; O -4.408 1.749 0.117; H -3.733 1.044 0.187; H -3.884 2.557 0.021; O 2.069 -2.052 -2.989; H 2.446 -1.439 -3.637; H 1.119 -1.797 -2.915; O 0.246 4.669 3.373; H -0.718 4.544 3.542; H 0.658 3.838 3.720; O 4.250 0.962 -0.204; H 3.477 1.466 0.161; H 4.469 1.399 -1.040; O 1.268 2.288 4.281; H 0.981 1.603 3.593; H 2.236 2.258 4.280; O -3.388 -3.379 -2.647; H -3.356 -2.408 -2.720; H -2.699 -3.581 -1.979; O -2.428 4.039 3.805; H -3.033 4.474 3.185; H -2.309 3.120 3.448; O 0.543 4.297 0.742; H 0.740 5.124 0.279; H 0.435 4.525 1.709"}], "run_times": ["a search by a learned potential (OrbMol-v2, with a cheap continuum), with single points by B3LYP-D4 in C-PCM water in PySCF (36 atoms): 1,402 s on 16 vCPUs (AMD EPYC).", "relaxation of the likeliest forms by B3LYP-D4 in C-PCM water, in PySCF, 4 runs (33 to 36 atoms): 1,578 to 2,593 s each on 16 vCPUs (AMD EPYC, Intel Xeon).", "a search by a learned potential (OrbMol-v2, with a cheap continuum), with single points and forces by B3LYP-D4 in C-PCM water in PySCF, 3 runs (35 to 36 atoms): 1,173 to 1,393 s each on 16 vCPUs (AMD EPYC, Intel Xeon).", "a search by a learned potential (OrbMol-v2, with a cheap continuum), with single points by B3LYP-D4 in C-PCM water in PySCF (3 atoms): 18 s on 8 vCPUs (AMD EPYC).", "relaxation of the likeliest forms by B3LYP-D4 in C-PCM water, in PySCF (3 atoms): 17 s on 4 vCPUs (AMD EPYC).", "vibrations by B3LYP-D4 in C-PCM water, in PySCF (3 atoms): 5 s on 4 vCPUs (AMD EPYC).", "def2-TZVPD single points in PySCF, in four functionals in SMD water, and in ωB97M-V also in C-PCM and a vacuum (3 atoms): 11 s on 4 vCPUs (AMD EPYC).", "def2-TZVPD single points in PySCF, in four functionals in SMD water, and in ωB97M-V also in C-PCM and a vacuum, 14 runs (26 to 36 atoms): 804 to 1,591 s each on 8 vCPUs (AMD EPYC, Intel Xeon).", "vibrations by B3LYP-D4 in C-PCM water, in PySCF, 3 runs (26 to 30 atoms): 1,064 to 1,622 s each on 16 vCPUs (AMD EPYC, Intel Xeon).", "vibrations by B3LYP-D4 in C-PCM water, in PySCF, 3 runs (32 to 36 atoms): 1,009 to 1,418 s each on 32 vCPUs (AMD EPYC).", "a search of outer waters by a learned potential (OrbMol-v2, with a cheap continuum), 6 runs (62 to 72 atoms): 907 to 2,062 s each on 32 vCPUs (AMD EPYC, Intel Xeon).", "relaxation with outer waters by B3LYP-D4 in C-PCM water, in PySCF, 6 runs (62 to 72 atoms): 1,035 to 1,990 s each on 32 vCPUs (AMD EPYC, Intel Xeon).", "def2-TZVPD single points in PySCF, in three functionals in SMD water, 4 runs (68 to 72 atoms): 1,146 to 1,569 s each on 60 vCPUs (Intel Xeon).", "def2-TZVPD single points in PySCF, in three functionals in SMD water, 2 runs (62 to 66 atoms): 1,321 to 1,482 s each on 32 vCPUs (AMD EPYC).", "vibrations with outer waters by B3LYP-D4 in C-PCM water, in PySCF, 20 runs (66 to 72 atoms): 2,851 to 7,185 s each on 32 vCPUs (AMD EPYC, Intel Xeon).", "a search for forms with more bound waters by a learned potential (OrbMol-v2, with a cheap continuum), with single points by B3LYP-D4 in C-PCM water in PySCF (35 atoms): 200 s on 8 vCPUs (AMD EPYC)."]}